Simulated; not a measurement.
{"series": "recombinative desorption, as the cover of the other sites changes (reaction: H* + H* → H₂(g); crystal: Si; face: (001)-2×1; a guest atom: with one C atom just under the site; at the two atoms of one dimer (Si–H and Si–H))", "what_changes": "the cover of the other sites", "about": "These values are gathered from the members' own records, and the series may have further members that aren't given here. A pair of members is compared in the methods that have both. The methods disagree on it if two put it in opposite orders, each by more than any stated margin, and it's otherwise too close to tell if one is within that margin. Signs are counted likewise. A percentage is null where the mean size is within the margin. Agreement between methods doesn't show that they're right.", "quantities": [{"quantity": "the barrier from the lowest earlier minimum on the surface to the saddle, in eV", "methods_and_checks": [{"for": ["H"], "about": "Plane-wave PAW DFT on slabs in the DFT code, with no zero-point terms. A learned potential proposed the structures, r²SCAN+rVV10 converged them, and any other method is a single point on those. This sort of step missed our check against measurements. Against 6 measured barriers to the desorption of H₂ from Si, Ge and diamond, and of HCl and HBr from Ge, with zero-point terms added and the lowest of our mechanisms for each, r²SCAN+rVV10 was off by 0.33 eV on average (15% of their mean size), and too high in 4. On the same structures the error was 0.34 eV (15%) in HSE06-D3(BJ), 0.43 eV (19%) in rev-vdW-DF2, 0.49 eV (21%) in RPBE. Of 8 differences over 0.3 eV between those cases, r²SCAN+rVV10 had the right sign in 8, and was off by 0.63 eV (39%) on average. Most of the references rest on desorption peaks with an assumed prefactor, and are uncertain by about 15%. The largest misses, on diamond, are each for one mechanism. RPBE has no dispersion term, so can put a state that dispersion binds, as it does a large adsorbed molecule, far too high. The methods' agreement is therefore also counted without it. A value “on a cluster” is a hybrid's on the slab, corrected to the named method on a cluster that is cut from it, and so isn't independent of that hybrid's."}, {"for": ["none"], "about": "Plane-wave PAW DFT on slabs in the DFT code, with no zero-point terms. A learned potential proposed the structures, r²SCAN+rVV10 converged them, and any other method is a single point on those. This sort of step missed our check against measurements. Against 6 measured barriers to the desorption of H₂ from Si, Ge and diamond, and of HCl and HBr from Ge, with zero-point terms added and the lowest of our mechanisms for each, r²SCAN+rVV10 was off by 0.33 eV on average (15% of their mean size), and too high in 4. On the same structures the error was 0.34 eV (15%) in HSE06-D3(BJ), 0.43 eV (19%) in rev-vdW-DF2, 0.49 eV (21%) in RPBE. Of 8 differences over 0.3 eV between those cases, r²SCAN+rVV10 had the right sign in 8, and was off by 0.63 eV (39%) on average. Most of the references rest on desorption peaks with an assumed prefactor, and are uncertain by about 15%. The largest misses, on diamond, are each for one mechanism. RPBE has no dispersion term, so can put a state that dispersion binds, as it does a large adsorbed molecule, far too high. The methods' agreement is therefore also counted without it."}], "members": [{"member": "H", "r²SCAN+rVV10": 2.66, "CCSD(T) on a cluster": 2.86, "HSE06-D3(BJ)": 2.62, "rev-vdW-DF2": 2.49, "RPBE": 2.5, "ωB97M-V on a cluster": 2.84}, {"member": "none", "note": "Its own record lists a doubt.", "r²SCAN+rVV10": 2.62, "HSE06-D3(BJ)": 2.6, "rev-vdW-DF2": 2.47, "RPBE": 2.5}], "agreement": {"margin": 0.03, "all methods but CCSD(T) on a cluster and RPBE and ωB97M-V on a cluster": {"on_each_member's_sign": {"agree": 2, "disagree": 0}, "on_each_pair's_order": {"agree": 0, "disagree": 0, "too_close_to_tell": 1}}, "all methods": {"on_each_member's_sign": {"agree": 2, "disagree": 0}, "on_each_pair's_order": {"agree": 0, "disagree": 0, "too_close_to_tell": 1}}, "HSE06-D3(BJ) against r²SCAN+rVV10": {"on_each_member's_sign": {"agree": 2, "disagree": 0}, "on_each_pair's_order": {"agree": 0, "disagree": 0, "too_close_to_tell": 1}, "mean_difference": -0.03, "mean_absolute_difference_as_percent_of_the_mean_size": 1.1, "mean_absolute_difference_in_changes_between_members_as_percent_of_their_mean_size": 50.0}, "rev-vdW-DF2 against r²SCAN+rVV10": {"on_each_member's_sign": {"agree": 2, "disagree": 0}, "on_each_pair's_order": {"agree": 0, "disagree": 0, "too_close_to_tell": 1}, "mean_difference": -0.16, "mean_absolute_difference_as_percent_of_the_mean_size": 6.1, "mean_absolute_difference_in_changes_between_members_as_percent_of_their_mean_size": 50.0}, "RPBE against r²SCAN+rVV10": {"on_each_member's_sign": {"agree": 2, "disagree": 0}, "on_each_pair's_order": {"agree": 0, "disagree": 0, "too_close_to_tell": 1}, "mean_difference": -0.14, "mean_absolute_difference_as_percent_of_the_mean_size": 5.3, "mean_absolute_difference_in_changes_between_members_as_percent_of_their_mean_size": 100.0}}}, {"quantity": "the largest rise on the whole way from the reactants to the products, any desorption included, in eV", "methods_and_checks": [{"for": ["H"], "about": "Plane-wave PAW DFT on slabs in the DFT code, with no zero-point terms. A learned potential proposed the structures, r²SCAN+rVV10 converged them, and any other method is a single point on those. This sort of step missed our check against measurements. Against 6 measured barriers to the desorption of H₂ from Si, Ge and diamond, and of HCl and HBr from Ge, with zero-point terms added and the lowest of our mechanisms for each, r²SCAN+rVV10 was off by 0.33 eV on average (15% of their mean size), and too high in 4. On the same structures the error was 0.34 eV (15%) in HSE06-D3(BJ), 0.43 eV (19%) in rev-vdW-DF2, 0.49 eV (21%) in RPBE. Of 8 differences over 0.3 eV between those cases, r²SCAN+rVV10 had the right sign in 8, and was off by 0.63 eV (39%) on average. Most of the references rest on desorption peaks with an assumed prefactor, and are uncertain by about 15%. The largest misses, on diamond, are each for one mechanism. RPBE has no dispersion term, so can put a state that dispersion binds, as it does a large adsorbed molecule, far too high. The methods' agreement is therefore also counted without it. A value “on a cluster” is a hybrid's on the slab, corrected to the named method on a cluster that is cut from it, and so isn't independent of that hybrid's."}, {"for": ["none"], "about": "Plane-wave PAW DFT on slabs in the DFT code, with no zero-point terms. A learned potential proposed the structures, r²SCAN+rVV10 converged them, and any other method is a single point on those. This sort of step missed our check against measurements. Against 6 measured barriers to the desorption of H₂ from Si, Ge and diamond, and of HCl and HBr from Ge, with zero-point terms added and the lowest of our mechanisms for each, r²SCAN+rVV10 was off by 0.33 eV on average (15% of their mean size), and too high in 4. On the same structures the error was 0.34 eV (15%) in HSE06-D3(BJ), 0.43 eV (19%) in rev-vdW-DF2, 0.49 eV (21%) in RPBE. Of 8 differences over 0.3 eV between those cases, r²SCAN+rVV10 had the right sign in 8, and was off by 0.63 eV (39%) on average. Most of the references rest on desorption peaks with an assumed prefactor, and are uncertain by about 15%. The largest misses, on diamond, are each for one mechanism. RPBE has no dispersion term, so can put a state that dispersion binds, as it does a large adsorbed molecule, far too high. The methods' agreement is therefore also counted without it."}], "members": [{"member": "H", "r²SCAN+rVV10": 2.66, "CCSD(T) on a cluster": 2.86, "HSE06-D3(BJ)": 2.62, "rev-vdW-DF2": 2.49, "RPBE": 2.5, "ωB97M-V on a cluster": 2.84}, {"member": "none", "note": "Its own record lists a doubt.", "r²SCAN+rVV10": 2.62, "HSE06-D3(BJ)": 2.6, "rev-vdW-DF2": 2.47, "RPBE": 2.5}], "agreement": {"margin": 0.03, "all methods but CCSD(T) on a cluster and RPBE and ωB97M-V on a cluster": {"on_each_member's_sign": {"agree": 2, "disagree": 0}, "on_each_pair's_order": {"agree": 0, "disagree": 0, "too_close_to_tell": 1}}, "all methods": {"on_each_member's_sign": {"agree": 2, "disagree": 0}, "on_each_pair's_order": {"agree": 0, "disagree": 0, "too_close_to_tell": 1}}, "HSE06-D3(BJ) against r²SCAN+rVV10": {"on_each_member's_sign": {"agree": 2, "disagree": 0}, "on_each_pair's_order": {"agree": 0, "disagree": 0, "too_close_to_tell": 1}, "mean_difference": -0.03, "mean_absolute_difference_as_percent_of_the_mean_size": 1.1, "mean_absolute_difference_in_changes_between_members_as_percent_of_their_mean_size": 50.0}, "rev-vdW-DF2 against r²SCAN+rVV10": {"on_each_member's_sign": {"agree": 2, "disagree": 0}, "on_each_pair's_order": {"agree": 0, "disagree": 0, "too_close_to_tell": 1}, "mean_difference": -0.16, "mean_absolute_difference_as_percent_of_the_mean_size": 6.1, "mean_absolute_difference_in_changes_between_members_as_percent_of_their_mean_size": 50.0}, "RPBE against r²SCAN+rVV10": {"on_each_member's_sign": {"agree": 2, "disagree": 0}, "on_each_pair's_order": {"agree": 0, "disagree": 0, "too_close_to_tell": 1}, "mean_difference": -0.14, "mean_absolute_difference_as_percent_of_the_mean_size": 5.3, "mean_absolute_difference_in_changes_between_members_as_percent_of_their_mean_size": 100.0}}}, {"quantity": "the reaction energy, in eV", "methods_and_checks": [{"for": ["H"], "about": "Plane-wave PAW DFT on slabs in the DFT code, with no zero-point terms. A learned potential proposed the structures, r²SCAN+rVV10 converged them, and any other method is a single point on those. This sort of step missed our check against measurements. Against 6 measured barriers to the desorption of H₂ from Si, Ge and diamond, and of HCl and HBr from Ge, with zero-point terms added and the lowest of our mechanisms for each, r²SCAN+rVV10 was off by 0.33 eV on average (15% of their mean size), and too high in 4. On the same structures the error was 0.34 eV (15%) in HSE06-D3(BJ), 0.43 eV (19%) in rev-vdW-DF2, 0.49 eV (21%) in RPBE. Of 8 differences over 0.3 eV between those cases, r²SCAN+rVV10 had the right sign in 8, and was off by 0.63 eV (39%) on average. Most of the references rest on desorption peaks with an assumed prefactor, and are uncertain by about 15%. The largest misses, on diamond, are each for one mechanism. RPBE has no dispersion term, so can put a state that dispersion binds, as it does a large adsorbed molecule, far too high. The methods' agreement is therefore also counted without it. A value “on a cluster” is a hybrid's on the slab, corrected to the named method on a cluster that is cut from it, and so isn't independent of that hybrid's."}, {"for": ["none"], "about": "Plane-wave PAW DFT on slabs in the DFT code, with no zero-point terms. A learned potential proposed the structures, r²SCAN+rVV10 converged them, and any other method is a single point on those. This sort of step missed our check against measurements. Against 6 measured barriers to the desorption of H₂ from Si, Ge and diamond, and of HCl and HBr from Ge, with zero-point terms added and the lowest of our mechanisms for each, r²SCAN+rVV10 was off by 0.33 eV on average (15% of their mean size), and too high in 4. On the same structures the error was 0.34 eV (15%) in HSE06-D3(BJ), 0.43 eV (19%) in rev-vdW-DF2, 0.49 eV (21%) in RPBE. Of 8 differences over 0.3 eV between those cases, r²SCAN+rVV10 had the right sign in 8, and was off by 0.63 eV (39%) on average. Most of the references rest on desorption peaks with an assumed prefactor, and are uncertain by about 15%. The largest misses, on diamond, are each for one mechanism. RPBE has no dispersion term, so can put a state that dispersion binds, as it does a large adsorbed molecule, far too high. The methods' agreement is therefore also counted without it."}], "members": [{"member": "H", "r²SCAN+rVV10": 2.26, "CCSD(T) on a cluster": 2.28, "HSE06-D3(BJ)": 2.28, "rev-vdW-DF2": 2.01, "RPBE": 1.85, "ωB97M-V on a cluster": 2.36}, {"member": "none", "note": "Its own record lists a doubt.", "r²SCAN+rVV10": 2.25, "HSE06-D3(BJ)": 2.28, "rev-vdW-DF2": 1.99, "RPBE": 1.86}], "agreement": {"margin": 0.03, "all methods but CCSD(T) on a cluster and RPBE and ωB97M-V on a cluster": {"on_each_member's_sign": {"agree": 2, "disagree": 0}, "on_each_pair's_order": {"agree": 0, "disagree": 0, "too_close_to_tell": 1}}, "all methods": {"on_each_member's_sign": {"agree": 2, "disagree": 0}, "on_each_pair's_order": {"agree": 0, "disagree": 0, "too_close_to_tell": 1}}, "HSE06-D3(BJ) against r²SCAN+rVV10": {"on_each_member's_sign": {"agree": 2, "disagree": 0}, "on_each_pair's_order": {"agree": 0, "disagree": 0, "too_close_to_tell": 1}, "mean_difference": 0.025, "mean_absolute_difference_as_percent_of_the_mean_size": 1.1, "mean_absolute_difference_in_changes_between_members_as_percent_of_their_mean_size": null}, "rev-vdW-DF2 against r²SCAN+rVV10": {"on_each_member's_sign": {"agree": 2, "disagree": 0}, "on_each_pair's_order": {"agree": 0, "disagree": 0, "too_close_to_tell": 1}, "mean_difference": -0.255, "mean_absolute_difference_as_percent_of_the_mean_size": 11.3, "mean_absolute_difference_in_changes_between_members_as_percent_of_their_mean_size": null}, "RPBE against r²SCAN+rVV10": {"on_each_member's_sign": {"agree": 2, "disagree": 0}, "on_each_pair's_order": {"agree": 0, "disagree": 0, "too_close_to_tell": 1}, "mean_difference": -0.4, "mean_absolute_difference_as_percent_of_the_mean_size": 17.7, "mean_absolute_difference_in_changes_between_members_as_percent_of_their_mean_size": null}}}]}